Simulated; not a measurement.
{"title": "Electromigration barriers: the Lu vacancy on LuSi(010)", "crystal": {"formula": "LuSi", "structure": "CrB type", "space group": "Cmcm (63)", "r²SCAN conventional cell's edges in Å, and its angles": [4.135, 10.232, 3.748, 90.0, 90.0, 90.0]}, "face": "An ideal cut, bare and relaxed, with no search for a reconstruction or segregation. It has Lu outermost. Of this plane's 4 ideal cuts it's the lowest in r²SCAN, at the exact composition. Of the 5 densest lattice planes that were compared, this has the lowest r²SCAN surface energy, as the mean of a cut's two sides. Those cuts are all between whole layers. A face with only part of its top layer wasn't among them, and can be lower.", "method": "Plane-wave PAW DFT, in a periodic slab of 64 atoms, 7.8 Å thick, with its lowest layers held, about 15 Å of vacuum and a dipole correction, at the perfect crystal's lattice at 0 K, with no spin–orbit coupling or zero-point energy. The learned potential PET-MAD proposed the starting structures, and gives none of the values. Structures and vibrations are r²SCAN's, without spin, with 0.25 eV of Gaussian smearing and k-points about 0.21 Å⁻¹ apart. Energies are single points on an interpolated mesh that is twice as fine, extrapolated from 0.15 eV of smearing to none, each with a search for lower electronic and magnetic states at 0.28 Å⁻¹. PBEsol and RPBE take those structures, scaled to their own volumes of the crystal. The smooth cutoff's middle is 360 eV in r²SCAN and 360 eV in the others.", "lab_check": "This method missed its lab check. The main method differed from 11 measured barriers of a metal's own adatom, on faces of Al, Cu, Ir, Rh and W, by 22% on average (9 too high), and gave no value for 1 more. Our limit for passing is 20%. Vacancies, formation energies and compounds' faces are unchecked.", "our_tests": "In r²SCAN, on pure metals, larger slabs moved 47 defects' easiest barriers on average by 5% of their mean size (0.29 eV at most, and 8 by over 10%), their formation energies by 10% (0.22 eV, and 22), and 39 activation energies by 4% (0.28 eV, and 7). Denser k-points moved barriers and activation energies by under 1% on average, and δD's prefactor by up to twofold. Compounds' faces weren't tested so. A search can miss a lower form or route. ", "about": "As this defect travels it carries 1 Lu atom the other way. A migration barrier is the highest saddle of the lowest route found on which the defect advances without end, over the lowest form that has the same atoms, which needn't lie on that route. How much it carries depends on its number too, so the activation energy adds its formation energy, with atoms taken from or given to the bulk. That is an effective energy at 300 °C, with the chemical potentials that the bulk's single defects set at the exact composition. δD is its number per area in equilibrium, with its vibrations' entropy, times its diffusion coefficient and an atom's volume, on a terrace with no steps or thermal expansion. Neither δD nor the activation energy is given where it forms for under 0.15 eV in this slab, since a face with so cheap a defect wouldn't stay as it was cut. Rates are from classical harmonic transition-state theory, with the forms in equilibrium with each other, and are poor for barriers under about 0.15 eV. All methods use r²SCAN's vibrations of all the free atoms, in which any mode under 0.4 THz counts as that, but for a saddle's unstable one. Diffusion is that of a walk on the listed hops. A hop with no prefactor of its own takes that of r²SCAN's limiting one, and a form with no vibrations of its own takes the entropy of r²SCAN's lowest. The walk's count of parallel paths can be threefold off. The temperatures stand for a working chip, an accelerated test and the hottest step in making its wiring, at zero pressure. The current's force isn't calculated here. Lengths are in Å, volumes in Å³, charges in e and moments in μB. Bader charges are rough, and are left out where the program found their basins unstable.", "search": {"about": "The potential tried hops of near atoms of either element into an empty site, and of two in a chain where one alone fell back. The defect had to stay within about 5 Å across, with at most three further misplaced atoms or empty sites, and no deeper than 1.6 Å. That width left out its displaced neighbours. It sought no saddle over 7 eV. r²SCAN screened the likely hops by single points, and refined the lowest routes by climbing-image elastic bands.", "on the potential": {"forms": 11, "elastic bands": 31}, "in r²SCAN": {"single points": 7, "relaxations": 1, "elastic bands": 2}}, "supercell": [[7.4968, -8.2702, 0.0], [7.4968, 8.2702, 0.0], [0.0, 0.0, 23.0]], "top layers of the clean face, in r²SCAN": {"Si": {"mean Bader charge": -1.41}, "Lu": {"mean Bader charge": 1.45}}, "forms, with energies over each method's lowest": [{"form": 1, "energy, eV": {"r²SCAN": 0.0, "PBEsol": 0.0, "RPBE": 0.0}, "in r²SCAN": {"parts": [{"part": "Lu vacancy", "site's depth under the top": 0.0, "neighbours": {"Si": "4 at 2.83, 2 at 2.93", "Lu": "2 at 3.29"}, "neighbours in the perfect cell": {"Si": "4 at 2.83, 2 at 2.97", "Lu": "2 at 3.33"}, "neighbours' mean Bader charges": {"Si": -1.2, "Lu": 1.48}}], "structure": {"elements, in order": "Si8Lu8Si24Lu23", "positions": [[2.8113, 0.0, 7.1314], [6.5597, -4.1351, 7.1314], [6.5597, 0.0, 7.1314], [6.5597, 4.1351, 7.1314], [10.3081, -4.1351, 7.1314], [10.3081, 0.0, 7.1314], [10.3081, 4.1351, 7.1314], [14.0565, 0.0, 7.1314], [8.4339, -6.2027, 6.5], [4.6855, -2.0676, 6.5], [4.6855, 2.0676, 6.5], [12.1823, -2.0676, 6.5], [8.4339, -2.0676, 6.5], [8.4339, 2.0676, 6.5], [8.4339, 6.2027, 6.5], [12.1823, 2.0676, 6.5], [0.9388, 0.0, 8.7373], [2.8116, 2.0687, 12.2672], [8.4285, -6.2298, 13.8141], [4.6829, -4.1332, 8.7185], [6.5493, -2.0819, 12.2099], [4.6914, -2.0401, 13.8142], [4.6839, 0.0, 8.7374], [6.5494, 2.0819, 12.2095], [4.6917, 2.0401, 13.8139], [4.6828, 4.1332, 8.7185], [6.5704, 6.1888, 12.2098], [12.187, -2.0677, 13.8533], [8.4366, -4.1371, 8.7186], [10.3083, -2.0615, 12.1982], [8.4297, -2.0679, 13.8532], [8.4298, 0.0, 8.7198], [10.3082, 2.0618, 12.1982], [8.4296, 2.0679, 13.8532], [8.4367, 4.1371, 8.7184], [2.8114, -2.0682, 12.2673], [8.4282, 6.2304, 13.8142], [12.1865, 0.0, 8.7197], [6.5704, -6.1881, 12.2097], [12.187, 2.0681, 13.8531], [2.8113, 2.0655, 9.3537], [0.9483, 0.0004, 11.6336], [6.5551, -2.0655, 9.3287], [4.6769, -4.1382, 11.5688], [6.5599, -4.135, 14.3242], [6.5551, 2.0655, 9.3287], [4.6747, 0.0, 11.6337], [6.5553, 0.0, 14.3497], [6.5644, 6.2048, 9.3287], [4.677, 4.1387, 11.5686], [6.56, 4.1352, 14.3238], [10.3082, -2.0623, 9.3259], [8.4428, -4.1317, 11.5688], [10.3086, -4.1074, 14.3348], [10.3082, 2.0623, 9.3259], [8.4367, 0.0, 11.5799], [10.3082, 0.0002, 14.3357], [2.8114, -2.0654, 9.3537], [8.4427, 4.132, 11.5685], [10.3081, 4.1077, 14.3347], [6.5644, -6.2047, 9.3287], [12.1797, 0.0003, 11.5799], [14.0613, 0.0004, 14.3499]]}}}], "hops, with energies likewise": [{"hop": 1, "from form": 1, "to form": 1, "moves": ["Lu goes 3.74 Å, from Lu's site to Lu's site"], "saddle, eV": {"r²SCAN": 2.82, "PBEsol": 2.92, "RPBE": 2.57}, "r²SCAN Vineyard prefactor from form 1, THz": 20.0}, {"hop": 2, "from form": 1, "to form": 1, "moves": ["Lu goes 4.19 Å, from Lu's site to Lu's site"], "saddle, eV": {"r²SCAN": 2.99, "PBEsol": 3.05, "RPBE": 2.72}, "r²SCAN Vineyard prefactor from form 1, THz": 16.0}], "directions": {"along [001]": {"the hops in one period of r²SCAN's route, each in some orientation and sense": [1], "limiting hop": {"r²SCAN": 1, "PBEsol": 1, "RPBE": 1}, "migration barrier, eV": {"r²SCAN": 2.82, "PBEsol": 2.92, "RPBE": 2.57, "spread": "0.34 eV, or 12% of their mean size"}, "activation energy, with its formation, eV": {"r²SCAN": 3.27, "PBEsol": 3.47, "RPBE": 2.9, "spread": "0.58 eV, or 18% of their mean size"}, "rates": {"r²SCAN unstable mode, i THz": 1.7, "r²SCAN Vineyard prefactor from form 1, in the fixed cell, THz": 20.0, "log10 of the passages over one such saddle each way, per second, over the number of defects in the lowest form": {"100 °C": {"r²SCAN": -24.7, "PBEsol": -26.1, "RPBE": -21.4, "spread": 4.7}, "300 °C": {"r²SCAN": -11.5, "PBEsol": -12.3, "RPBE": -9.3, "spread": 3.0}, "400 °C": {"r²SCAN": -7.8, "PBEsol": -8.5, "RPBE": -6.0, "spread": 2.5}}}, "log10 of the defect's own diffusion coefficient at 300 °C, in cm²/s": {"r²SCAN": -26.3, "PBEsol": -27.2, "RPBE": -24.2}, "log10 of δD, in cm³/s": {"100 °C": {"r²SCAN": -53.3, "PBEsol": -56.3, "RPBE": -48.4, "spread": 7.9}, "300 °C": {"r²SCAN": -37.9, "PBEsol": -39.9, "RPBE": -34.7, "spread": 5.2}, "400 °C": {"r²SCAN": -33.7, "PBEsol": -35.3, "RPBE": -30.9, "spread": 4.4}}, "limiting saddle, in r²SCAN": {"moving atoms": [{"element": "Lu", "off the straight line": 0.91, "neighbours": {"Si": "2 at 2.67", "Lu": "1 at 3.60"}, "Bader charge": 1.03, "moment": 0.72}], "structure": {"elements, in order": "Si8Lu8Si24Lu23", "positions": [[2.8113, 0.0, 7.1314], [6.5597, -4.1351, 7.1314], [6.5597, 0.0, 7.1314], [6.5597, 4.1351, 7.1314], [10.3081, -4.1351, 7.1314], [10.3081, 0.0, 7.1314], [10.3081, 4.1351, 7.1314], [14.0565, 0.0, 7.1314], [8.4339, -6.2027, 6.5], [4.6855, -2.0676, 6.5], [4.6855, 2.0676, 6.5], [12.1823, -2.0676, 6.5], [8.4339, -2.0676, 6.5], [8.4339, 2.0676, 6.5], [8.4339, 6.2027, 6.5], [12.1823, 2.0676, 6.5], [0.9429, 0.0, 8.7319], [2.7949, 2.0959, 12.2099], [8.4573, -6.2377, 13.822], [4.6855, -4.1372, 8.7168], [6.576, -2.0958, 12.2098], [4.6854, -2.1654, 13.7045], [4.6855, 0.0, 8.7496], [6.576, 2.0959, 12.2099], [4.6854, 2.1655, 13.7047], [4.6855, 4.1373, 8.7168], [6.5725, 6.2052, 12.2074], [12.1823, -2.0522, 13.8483], [8.4339, -4.1351, 8.7145], [10.2952, -2.0651, 12.2075], [8.4104, -2.0323, 13.8221], [8.428, 0.0, 8.7319], [10.2951, 2.0652, 12.2074], [8.4104, 2.0325, 13.822], [8.4339, 4.1351, 8.7144], [2.7949, -2.0958, 12.2098], [8.4573, 6.238, 13.822], [12.1823, 0.0, 8.7202], [6.5726, -6.205, 12.2074], [12.1822, 2.0524, 13.8483], [2.818, 2.066, 9.3423], [0.9551, 0.0001, 11.6277], [6.553, -2.0659, 9.3423], [4.6854, -4.161, 11.5592], [6.5888, -4.1895, 14.34], [6.5529, 2.066, 9.3423], [4.6855, 0.0001, 11.6673], [4.6856, -0.0001, 15.2639], [6.5668, 6.2112, 9.329], [4.6855, 4.1611, 11.5592], [6.5889, 4.1897, 14.34], [10.3009, -2.059, 9.329], [8.4339, -4.1351, 11.5585], [10.2789, -4.0805, 14.34], [10.3009, 2.0591, 9.329], [8.4157, 0.0001, 11.6277], [10.2877, 0.0001, 14.3572], [2.818, -2.0659, 9.3423], [8.4338, 4.1352, 11.5585], [10.2788, 4.0807, 14.34], [6.5668, -6.2112, 9.3289], [12.1822, 0.0001, 11.5788], [14.0767, 0.0001, 14.3572]]}}}, "across [001]": {"the hops in one period of r²SCAN's route, each in some orientation and sense": [2], "limiting hop": {"r²SCAN": 2, "PBEsol": 2, "RPBE": 2}, "migration barrier, eV": {"r²SCAN": 2.99, "PBEsol": 3.05, "RPBE": 2.72, "spread": "0.33 eV, or 11% of their mean size"}, "activation energy, with its formation, eV": {"r²SCAN": 3.44, "PBEsol": 3.61, "RPBE": 3.05, "spread": "0.56 eV, or 17% of their mean size"}, "rates": {"r²SCAN unstable mode, i THz": 1.5, "r²SCAN Vineyard prefactor from form 1, in the fixed cell, THz": 16.0, "log10 of the passages over one such saddle each way, per second, over the number of defects in the lowest form": {"100 °C": {"r²SCAN": -27.1, "PBEsol": -28.0, "RPBE": -23.6, "spread": 4.4}, "300 °C": {"r²SCAN": -13.1, "PBEsol": -13.6, "RPBE": -10.7, "spread": 2.9}, "400 °C": {"r²SCAN": -9.2, "PBEsol": -9.7, "RPBE": -7.2, "spread": 2.5}}}, "log10 of the defect's own diffusion coefficient at 300 °C, in cm²/s": {"r²SCAN": -27.8, "PBEsol": -28.4, "RPBE": -25.5}, "log10 of δD, in cm³/s": {"100 °C": {"r²SCAN": -55.7, "PBEsol": -58.1, "RPBE": -50.4, "spread": 7.7}, "300 °C": {"r²SCAN": -39.5, "PBEsol": -41.1, "RPBE": -36.0, "spread": 5.1}, "400 °C": {"r²SCAN": -35.0, "PBEsol": -36.4, "RPBE": -32.0, "spread": 4.4}}, "limiting saddle, in r²SCAN": {"moving atoms": [{"element": "Lu", "off the straight line": 0.99, "neighbours": {"Si": "2 at 2.62, 1 at 3.05"}, "Bader charge": 1.0, "moment": 0.63}], "structure": {"elements, in order": "Si8Lu8Si24Lu23", "positions": [[2.8113, 0.0, 7.1314], [6.5597, -4.1351, 7.1314], [6.5597, 0.0, 7.1314], [6.5597, 4.1351, 7.1314], [10.3081, -4.1351, 7.1314], [10.3081, 0.0, 7.1314], [10.3081, 4.1351, 7.1314], [14.0565, 0.0, 7.1314], [8.4339, -6.2027, 6.5], [4.6855, -2.0676, 6.5], [4.6855, 2.0676, 6.5], [12.1823, -2.0676, 6.5], [8.4339, -2.0676, 6.5], [8.4339, 2.0676, 6.5], [8.4339, 6.2027, 6.5], [12.1823, 2.0676, 6.5], [0.9382, 0.0036, 8.7356], [2.8113, 2.0677, 12.2777], [8.2614, -6.2025, 13.6849], [4.6829, -4.1286, 8.715], [6.5597, -2.0674, 12.2053], [4.693, -2.0229, 13.8174], [4.6844, 0.0036, 8.7356], [6.6266, 2.0676, 12.1188], [4.858, 2.0677, 13.685], [4.6844, 4.1316, 8.7356], [6.5597, 6.2028, 12.2053], [12.1899, -2.112, 13.8174], [8.4349, -4.1387, 8.7356], [10.3081, -2.0835, 12.2717], [8.4263, -2.112, 13.8174], [8.4365, -0.0065, 8.7151], [10.3081, 2.0676, 12.2046], [8.4417, 2.0677, 13.8383], [8.4365, 4.1417, 8.7151], [2.8113, -2.0514, 12.2717], [8.4264, 6.2474, 13.8174], [12.1797, -0.0065, 8.7151], [6.4927, -6.2026, 12.1187], [12.1745, 2.0677, 13.8382], [2.8113, 2.0676, 9.3796], [0.9491, 0.0021, 11.6207], [6.5597, -2.0675, 9.3304], [4.6556, -4.1209, 11.5658], [6.5227, -4.1163, 14.3535], [6.5655, 2.0676, 9.3021], [4.6735, 0.0021, 11.6207], [6.5966, -0.0185, 14.3536], [6.5597, 6.2027, 9.3304], [4.6735, 4.1332, 11.6207], [6.5967, 4.1539, 14.3535], [10.3081, -2.0753, 9.3525], [8.4459, -4.1371, 11.6207], [10.308, -6.2028, 15.3268], [10.3081, 2.0676, 9.3251], [8.4637, -0.014, 11.5658], [10.3081, 0.0223, 14.344], [2.8113, -2.0598, 9.3525], [8.4637, 4.1493, 11.5658], [10.3081, 4.113, 14.3439], [6.5539, -6.2027, 9.3021], [12.1524, -0.014, 11.5658], [14.0196, -0.0185, 14.3535]]}}}}, "for reference, copper's vacancy on (111), calculated alike": {"migration barrier, eV": {"r²SCAN": 0.74, "PBEsol": 0.75, "RPBE": 0.63}, "activation energy, with its formation, eV": {"r²SCAN": 1.61, "PBEsol": 1.68, "RPBE": 1.35}}, "doubts": ["Some of these results are doubtful; see the notes after them."], "notes_on_the_results": {"doubts": ["The search found other magnetic states, lower by up to 0.15 eV in r²SCAN, 0.03 eV in PBEsol and 0.07 eV in RPBE. Their energies are used, but their structures weren't relaxed again. r²SCAN tends to overstate metals' magnetism.", "In r²SCAN the Si adatom on (010) forms for under 0.15 eV, so in equilibrium this face wouldn't stay as it was cut."]}, "run_times": ["r²SCAN relaxation of the crystal, and its stresses in each functional, in the DFT code (4 atoms): 109 s on 16 vCPUs (AMD EPYC).", "r²SCAN relaxation of the clean face in the DFT code (8 atoms): 22 s on 16 vCPUs (Intel Xeon).", "r²SCAN relaxation (64 atoms): 24 s on 16 vCPUs (AMD EPYC).", "r²SCAN single point, with a search for lower electronic states, in the DFT code (64 atoms): 575 s on 16 vCPUs (Intel Xeon).", "PBEsol single point, with a search for lower electronic states, in the DFT code (64 atoms): 187 s on 16 vCPUs (Intel Xeon).", "RPBE single point, with a search for lower electronic states, in the DFT code (64 atoms): 202 s on 16 vCPUs (Intel Xeon).", "r²SCAN vibrations in the DFT code (64 atoms): 426 s on 16 vCPUs (AMD EPYC).", "search for forms and paths on a learned potential (63 atoms): 297 s on 16 vCPUs (AMD EPYC).", "r²SCAN single points on proposed structures in the DFT code, 2 runs (63 atoms): 9 to 20 s each on one H100.", "r²SCAN relaxation (63 atoms): 14 s on one H100.", "r²SCAN climbing-image elastic band in the DFT code, 2 runs (63 atoms): 34 to 53 s each on one H100.", "r²SCAN single point, with a search for lower electronic states, in the DFT code, 3 runs (63 atoms): 17 to 31 s each on one H100.", "PBEsol single point, with a search for lower electronic states, in the DFT code, 3 runs (63 atoms): 13 to 51 s each on one H100.", "RPBE single point, with a search for lower electronic states, in the DFT code, 3 runs (63 atoms): 19 to 29 s each on one H100.", "r²SCAN vibrations, for some of the atoms, in the DFT code, 6 runs (63 atoms): 57 to 71 s each on one H100."]}